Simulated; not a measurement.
{"material": "amorphous Hf₀.₈Y₀.₂O₁.₉ on GaN", "family": "amorphous insulators on GaN and silicon carbide", "design": {"channel": "GaN", "host": "Hf", "guest": "Y", "share": 0.2, "nitrogen": 0}, "what": "one periodic stack of amorphous Hf₀.₈Y₀.₂O₁.₉ and GaN(0001), with two interfaces", "formula": "Ga120Hf32Y8H18N120O85", "method": "Quenched from the melt with the learned potential PET-MAD, and partly relaxed in r²SCAN with the channel's inner planes held. The barriers use this stack's line-up, HSE06 edges for the channel, and dielectric-dependent PBE0 edges for the vibrating glass. The channel is two mirrored halves, whose backs are capped with hydrogen and face each other across a gap.", "check_against_measurements": {"summary": "Barriers for holes were compared with 18 photoemission values from three groups, mostly of simple oxides on GaN. A change of insulator within one group's values was 0.63 eV off, against 1.03 eV for predicting no change, but among the metal oxides alone it was hardly better than predicting no change. Barriers for electrons failed the same check (1.6 eV off, no better than no change), and oxynitrides, the interface's own dipole and the other properties are unchecked.", "properties": {"barrier for holes": {"bar": "missed, with an error in a change of 0.63 eV, where 0.5 was allowed and predicting no change gives 1.03", "least_change_taken_as_resolved": "0.65 eV"}}, "failed": {"barrier for electrons": "an error in a change of 1.63 eV, against a bar of 0.50 and 1.60 for predicting no change"}}, "known_limit": "Against 12 measured cases on GaN and SiC, ten of this method's conduction edges were within about 0.8 eV, as often high as low. MgO's was about 3 eV too low, and that of an oxide of Al and Ti 1.5 eV too high. So a change in the barrier for electrons between insulators was no better than predicting none.", "caveats": ["By our own rule, a cell is partly crystallised if its cations' strongest Bragg peak is over half a perfect crystal's. Glassy ones have 0.15 to 0.4 of it, and some lie between.", "The hybrid's gaps of these glasses can miss those of real films by about 2 eV either way. Silica's is 9.9 eV against a measured 8.9 (Afanas'ev and Stesmans, 2000), and MgO's barriers on GaN are 2.3 eV for holes and 0.1 for electrons, against a measured 1.2 and 2.8 (Supardan and colleagues, 2019)."], "against_photoemission": "This very pair wasn't compared. In the check's HfO₂ on GaN, the barrier for holes is 0.31 eV above the median of 2 series of measurements (whose values span 1.3 eV). This design may miss by another amount.", "quench_ps": 13.8, "partly_crystallised": false, "strongest_bragg_peak_of_the_cations": 0.268, "barriers_ev": {"electrons": 1.651, "holes": 1.47}, "r2scan_gap_at_one_k_point_ev": 2.254, "largest_force_left_ev_angstrom": 0.07, "structure_from_learned_potential": {"lattice_angstrom": [[9.567, 5.524, 0.0], [-9.567, 5.524, 0.0], [0.0, 0.0, 46.396]], "sites_fractional": [["Ga", 0.0001, 0.5031, 0.6049], ["Ga", 0.1695, 0.8354, 0.6042], ["Ga", 0.9996, 0.9982, 0.6041], ["Ga", 0.1668, 0.3318, 0.6032], ["Ga", 0.3347, 0.6651, 0.6049], ["Ga", 0.3316, 0.1669, 0.6017], ["Ga", 0.5034, 0.4999, 0.6052], ["Ga", 0.6661, 0.8323, 0.605], ["Ga", 0.5007, 0.9986, 0.6026], ["Ga", 0.6661, 0.3316, 0.6064], ["Ga", 0.8369, 0.6661, 0.6072], ["Ga", 0.8345, 0.1656, 0.6053], ["N", 0.1693, 0.6669, 0.5908], ["N", 0.3352, 0.0013, 0.5899], ["N", 0.1653, 0.1662, 0.5896], ["N", 0.336, 0.4981, 0.5909], ["N", 0.4991, 0.8306, 0.5906], ["N", 0.5023, 0.3349, 0.5906], ["N", 0.67, 0.6662, 0.5923], ["N", 0.831, 0.9978, 0.5908], ["N", 0.6696, 0.168, 0.591], ["N", 0.8319, 0.4982, 0.5918], ["N", 0.999, 0.8311, 0.5909], ["N", 0.0, 0.3344, 0.5915], ["Ga", 0.1672, 0.6666, 0.5489], ["Ga", 0.3332, 0.9996, 0.5482], ["Ga", 0.1661, 0.1664, 0.548], ["Ga", 0.3342, 0.5, 0.5488], ["Ga", 0.4998, 0.8325, 0.5486], ["Ga", 0.5012, 0.3343, 0.5487], ["Ga", 0.6677, 0.6666, 0.5495], ["Ga", 0.8328, 0.9998, 0.5489], ["Ga", 0.6678, 0.1677, 0.549], ["Ga", 0.8328, 0.4998, 0.5495], ["Ga", 0.9994, 0.8326, 0.5491], ["Ga", 0.9994, 0.3335, 0.549], ["N", 0.0, 0.5, 0.535], ["N", 0.1667, 0.8333, 0.535], ["N", 0.0, 0.0, 0.535], ["N", 0.1667, 0.3333, 0.535], ["N", 0.3333, 0.6667, 0.535], ["N", 0.3333, 0.1667, 0.535], ["N", 0.5, 0.5, 0.535], ["N", 0.6667, 0.8333, 0.535], ["N", 0.5, 0.0, 0.535], ["N", 0.6667, 0.3333, 0.535], ["N", 0.8333, 0.6667, 0.535], ["N", 0.8333, 0.1667, 0.535], ["Ga", 0.0, 0.5, 0.4928], ["Ga", 0.1667, 0.8333, 0.4928], ["Ga", 0.0, 0.0, 0.4928], ["Ga", 0.1667, 0.3333, 0.4928], ["Ga", 0.3333, 0.6667, 0.4928], ["Ga", 0.3333, 0.1667, 0.4928], ["Ga", 0.5, 0.5, 0.4928], ["Ga", 0.6667, 0.8333, 0.4928], ["Ga", 0.5, 0.0, 0.4928], ["Ga", 0.6667, 0.3333, 0.4928], ["Ga", 0.8333, 0.6667, 0.4928], ["Ga", 0.8333, 0.1667, 0.4928], ["N", 0.1667, 0.6667, 0.479], ["N", 0.3333, 1.0, 0.479], ["N", 0.1667, 0.1667, 0.479], ["N", 0.3333, 0.5, 0.479], ["N", 0.5, 0.8333, 0.479], ["N", 0.5, 0.3333, 0.479], ["N", 0.6667, 0.6667, 0.479], ["N", 0.8333, 1.0, 0.479], ["N", 0.6667, 0.1667, 0.479], ["N", 0.8333, 0.5, 0.479], ["N", 0.0, 0.8333, 0.479], ["N", 1.0, 0.3333, 0.479], ["Ga", 0.1667, 0.6667, 0.4368], ["Ga", 0.3333, 1.0, 0.4368], ["Ga", 0.1667, 0.1667, 0.4368], ["Ga", 0.3333, 0.5, 0.4368], ["Ga", 0.5, 0.8333, 0.4368], ["Ga", 0.5, 0.3333, 0.4368], ["Ga", 0.6667, 0.6667, 0.4368], ["Ga", 0.8333, 1.0, 0.4368], ["Ga", 0.6667, 0.1667, 0.4368], ["Ga", 0.8333, 0.5, 0.4368], ["Ga", 0.0, 0.8333, 0.4368], ["Ga", 1.0, 0.3333, 0.4368], ["N", 0.0, 0.5, 0.423], ["N", 0.1667, 0.8333, 0.423], ["N", 0.0, 0.0, 0.423], ["N", 0.1667, 0.3333, 0.423], ["N", 0.3333, 0.6667, 0.423], ["N", 0.3333, 0.1667, 0.423], ["N", 0.5, 0.5, 0.423], ["N", 0.6667, 0.8333, 0.423], ["N", 0.5, 0.0, 0.423], ["N", 0.6667, 0.3333, 0.423], ["N", 0.8333, 0.6667, 0.423], ["N", 0.8333, 0.1667, 0.423], ["Ga", 0.0, 0.5, 0.3808], ["Ga", 0.1667, 0.8333, 0.3808], ["Ga", 0.0, 0.0, 0.3808], ["Ga", 0.1667, 0.3333, 0.3808], ["Ga", 0.3333, 0.6667, 0.3808], ["Ga", 0.3333, 0.1667, 0.3808], ["Ga", 0.5, 0.5, 0.3808], ["Ga", 0.6667, 0.8333, 0.3808], ["Ga", 0.5, 0.0, 0.3808], ["Ga", 0.6667, 0.3333, 0.3808], ["Ga", 0.8333, 0.6667, 0.3808], ["Ga", 0.8333, 0.1667, 0.3808], ["N", 0.1667, 0.6667, 0.367], ["N", 0.3333, 1.0, 0.367], ["N", 0.1667, 0.1667, 0.367], ["N", 0.3333, 0.5, 0.367], ["N", 0.5, 0.8333, 0.367], ["N", 0.5, 0.3333, 0.367], ["N", 0.6667, 0.6667, 0.367], ["N", 0.8333, 1.0, 0.367], ["N", 0.6667, 0.1667, 0.367], ["N", 0.8333, 0.5, 0.367], ["N", 0.0, 0.8333, 0.367], ["N", 1.0, 0.3333, 0.367], ["H", 0.3333, 1.0, 0.345], ["H", 0.1667, 0.1667, 0.345], ["H", 0.3333, 0.5, 0.345], ["H", 0.5, 0.8333, 0.345], ["H", 0.6667, 0.6667, 0.345], ["H", 0.6667, 0.1667, 0.345], ["H", 0.8333, 0.5, 0.345], ["H", 0.0, 0.8333, 0.345], ["H", 1.0, 0.3333, 0.345], ["Ga", 0.9976, 0.4954, 0.0012], ["Ga", 0.1663, 0.8297, 0.9993], ["Ga", 0.9968, 0.9967, 0.9994], ["Ga", 0.1631, 0.3284, 0.0019], ["Ga", 0.3312, 0.6647, 0.0009], ["Ga", 0.3315, 0.1634, 0.0003], ["Ga", 0.4953, 0.4967, 0.0006], ["Ga", 0.666, 0.8302, 0.9986], ["Ga", 0.494, 0.9927, 0.0014], ["Ga", 0.6621, 0.3275, 0.0001], ["Ga", 0.8289, 0.6623, 0.9997], ["Ga", 0.8276, 0.1619, 0.0013], ["N", 0.1653, 0.6648, 0.0142], ["N", 0.3295, 0.9951, 0.0142], ["N", 0.163, 0.161, 0.0141], ["N", 0.3298, 0.4979, 0.0145], ["N", 0.5001, 0.829, 0.0138], ["N", 0.497, 0.3307, 0.0138], ["N", 0.664, 0.6629, 0.0135], ["N", 0.8321, 0.9968, 0.0137], ["N", 0.6605, 0.1613, 0.0144], ["N", 0.8282, 0.4957, 0.0136], ["N", 0.998, 0.8297, 0.0126], ["N", 0.9953, 0.3284, 0.0144], ["Ga", 0.1668, 0.6669, 0.0561], ["Ga", 0.3327, 0.9993, 0.0561], ["Ga", 0.1661, 0.1654, 0.056], ["Ga", 0.3333, 0.5001, 0.0563], ["Ga", 0.5007, 0.8328, 0.0559], ["Ga", 0.4997, 0.333, 0.0559], ["Ga", 0.6665, 0.6665, 0.0557], ["Ga", 0.8333, 0.9992, 0.0558], ["Ga", 0.6659, 0.1662, 0.0563], ["Ga", 0.8324, 0.4996, 0.0558], ["Ga", 1.0, 0.833, 0.0554], ["Ga", 0.9994, 0.3328, 0.0563], ["N", 0.0, 0.5, 0.0698], ["N", 0.1667, 0.8333, 0.0698], ["N", 0.0, 0.0, 0.0698], ["N", 0.1667, 0.3333, 0.0698], ["N", 0.3333, 0.6667, 0.0698], ["N", 0.3333, 0.1667, 0.0698], ["N", 0.5, 0.5, 0.0698], ["N", 0.6667, 0.8333, 0.0698], ["N", 0.5, 0.0, 0.0698], ["N", 0.6667, 0.3333, 0.0698], ["N", 0.8333, 0.6667, 0.0698], ["N", 0.8333, 0.1667, 0.0698], ["Ga", 0.0, 0.5, 0.112], ["Ga", 0.1667, 0.8333, 0.112], ["Ga", 0.0, 0.0, 0.112], ["Ga", 0.1667, 0.3333, 0.112], ["Ga", 0.3333, 0.6667, 0.112], ["Ga", 0.3333, 0.1667, 0.112], ["Ga", 0.5, 0.5, 0.112], ["Ga", 0.6667, 0.8333, 0.112], ["Ga", 0.5, 0.0, 0.112], ["Ga", 0.6667, 0.3333, 0.112], ["Ga", 0.8333, 0.6667, 0.112], ["Ga", 0.8333, 0.1667, 0.112], ["N", 0.1667, 0.6667, 0.1258], ["N", 0.3333, 1.0, 0.1258], ["N", 0.1667, 0.1667, 0.1258], ["N", 0.3333, 0.5, 0.1258], ["N", 0.5, 0.8333, 0.1258], ["N", 0.5, 0.3333, 0.1258], ["N", 0.6667, 0.6667, 0.1258], ["N", 0.8333, 1.0, 0.1258], ["N", 0.6667, 0.1667, 0.1258], ["N", 0.8333, 0.5, 0.1258], ["N", 0.0, 0.8333, 0.1258], ["N", 1.0, 0.3333, 0.1258], ["Ga", 0.1667, 0.6667, 0.1679], ["Ga", 0.3333, 1.0, 0.1679], ["Ga", 0.1667, 0.1667, 0.1679], ["Ga", 0.3333, 0.5, 0.1679], ["Ga", 0.5, 0.8333, 0.1679], ["Ga", 0.5, 0.3333, 0.1679], ["Ga", 0.6667, 0.6667, 0.1679], ["Ga", 0.8333, 1.0, 0.1679], ["Ga", 0.6667, 0.1667, 0.1679], ["Ga", 0.8333, 0.5, 0.1679], ["Ga", 0.0, 0.8333, 0.1679], ["Ga", 1.0, 0.3333, 0.1679], ["N", 0.0, 0.5, 0.1817], ["N", 0.1667, 0.8333, 0.1817], ["N", 0.0, 0.0, 0.1817], ["N", 0.1667, 0.3333, 0.1817], ["N", 0.3333, 0.6667, 0.1817], ["N", 0.3333, 0.1667, 0.1817], ["N", 0.5, 0.5, 0.1817], ["N", 0.6667, 0.8333, 0.1817], ["N", 0.5, 0.0, 0.1817], ["N", 0.6667, 0.3333, 0.1817], ["N", 0.8333, 0.6667, 0.1817], ["N", 0.8333, 0.1667, 0.1817], ["Ga", 0.0, 0.5, 0.2239], ["Ga", 0.1667, 0.8333, 0.2239], ["Ga", 0.0, 0.0, 0.2239], ["Ga", 0.1667, 0.3333, 0.2239], ["Ga", 0.3333, 0.6667, 0.2239], ["Ga", 0.3333, 0.1667, 0.2239], ["Ga", 0.5, 0.5, 0.2239], ["Ga", 0.6667, 0.8333, 0.2239], ["Ga", 0.5, 0.0, 0.2239], ["Ga", 0.6667, 0.3333, 0.2239], ["Ga", 0.8333, 0.6667, 0.2239], ["Ga", 0.8333, 0.1667, 0.2239], ["N", 0.1667, 0.6667, 0.2377], ["N", 0.3333, 1.0, 0.2377], ["N", 0.1667, 0.1667, 0.2377], ["N", 0.3333, 0.5, 0.2377], ["N", 0.5, 0.8333, 0.2377], ["N", 0.5, 0.3333, 0.2377], ["N", 0.6667, 0.6667, 0.2377], ["N", 0.8333, 1.0, 0.2377], ["N", 0.6667, 0.1667, 0.2377], ["N", 0.8333, 0.5, 0.2377], ["N", 0.0, 0.8333, 0.2377], ["N", 1.0, 0.3333, 0.2377], ["H", 0.3333, 1.0, 0.2597], ["H", 0.1667, 0.1667, 0.2597], ["H", 0.3333, 0.5, 0.2597], ["H", 0.5, 0.8333, 0.2597], ["H", 0.6667, 0.6667, 0.2597], ["H", 0.6667, 0.1667, 0.2597], ["H", 0.8333, 0.5, 0.2597], ["H", 0.0, 0.8333, 0.2597], ["H", 1.0, 0.3333, 0.2597], ["Hf", 0.3216, 0.8057, 0.7186], ["O", 0.3432, 0.0054, 0.6972], ["O", 0.5772, 0.2498, 0.9039], ["O", 0.8656, 0.1652, 0.8202], ["Y", 0.7152, 0.2448, 0.8082], ["O", 0.2851, 0.6482, 0.7463], ["O", 0.7965, 0.1965, 0.9074], ["O", 0.1695, 0.825, 0.9583], ["O", 0.4768, 0.4897, 0.9607], ["O", 0.2124, 0.2417, 0.8148], ["O", 0.5213, 0.9773, 0.9079], ["Hf", 0.5089, 0.6701, 0.672], ["O", 0.7572, 0.6541, 0.8207], ["O", 0.2889, 0.9629, 0.9086], ["Hf", 0.3123, 0.4894, 0.9387], ["O", 0.0404, 0.6214, 0.8624], ["Hf", 0.857, 0.5287, 0.7471], ["O", 0.1698, 0.6694, 0.6911], ["Hf", 0.997, 0.1506, 0.6689], ["O", 0.4859, 0.9751, 0.9611], ["O", 0.171, 0.8428, 0.6429], ["O", 0.1563, 0.6861, 0.9098], ["O", 0.0364, 0.9862, 0.7423], ["Hf", 0.5711, 0.1771, 0.7326], ["O", 0.9431, 0.9278, 0.8012], ["Hf", 0.6445, 0.1416, 0.9385], ["O", 0.3323, 0.494, 0.6923], ["O", 0.2411, 0.2553, 0.7456], ["O", 0.476, 0.4299, 0.854], ["O", 0.8313, 0.4936, 0.911], ["Hf", 0.5906, 0.4472, 0.8188], ["O", 0.715, 0.1767, 0.7615], ["Hf", 0.2717, 0.2833, 0.8736], ["O", 0.4952, 0.9547, 0.7411], ["Y", 0.798, 0.0601, 0.8663], ["Hf", 0.2181, 0.0684, 0.7192], ["O", 0.3194, 0.1427, 0.9614], ["O", 0.0068, 0.4858, 0.7501], ["O", 0.0058, 0.468, 0.8158], ["Hf", 0.0295, 0.7267, 0.6707], ["O", 0.6249, 0.1547, 0.6932], ["O", 0.4684, 0.2984, 0.6915], ["O", 0.9597, 0.3492, 0.8672], ["Hf", 0.3441, 0.2512, 0.7809], ["O", 0.1507, 0.4014, 0.7839], ["O", 0.2891, 0.111, 0.8611], ["Hf", 0.4701, 0.8476, 0.8283], ["O", 0.3391, 0.1849, 0.6416], ["O", 0.1758, 0.1789, 0.6907], ["O", 0.336, 0.6341, 0.6445], ["Hf", 0.1094, 0.0361, 0.8298], ["O", 0.6905, 0.8308, 0.9599], ["Hf", 0.7823, 0.3434, 0.8816], ["O", 0.9995, 0.5108, 0.9624], ["O", 0.2324, 0.4402, 0.8564], ["Hf", 0.1745, 0.02, 0.9355], ["O", 0.9977, 0.9935, 0.9579], ["Y", 0.5188, 0.6281, 0.8778], ["Y", 0.6926, 0.4879, 0.6799], ["Hf", 0.0763, 0.8758, 0.771], ["O", 0.1709, 0.164, 0.91], ["O", 0.3968, 0.4221, 0.9064], ["O", 0.1263, 0.4054, 0.9142], ["O", 0.3397, 0.882, 0.858], ["Hf", 0.4705, 0.1396, 0.6647], ["O", 0.3913, 0.1479, 0.7484], ["Hf", 0.1586, 0.5873, 0.7829], ["O", 0.1948, 0.8629, 0.7414], ["O", 0.8879, 0.6002, 0.7047], ["O", 0.645, 0.3041, 0.9601], ["O", 0.0506, 0.1502, 0.8565], ["Hf", 0.8135, 0.8243, 0.9312], ["O", 0.7804, 0.4679, 0.7905], ["Hf", 0.8532, 0.8454, 0.7158], ["O", 0.8475, 0.0054, 0.6958], ["Y", 0.1744, 0.4033, 0.7338], ["O", 0.3665, 0.6559, 0.905], ["O", 0.6013, 0.8414, 0.8579], ["O", 0.8432, 0.1573, 0.6454], ["O", 0.6752, 0.6829, 0.6964], ["O", 0.5107, 0.2498, 0.807], ["O", 0.6047, 0.8139, 0.7986], ["Hf", 0.923, 0.5987, 0.825], ["O", 0.0159, 0.5254, 0.6448], ["Hf", 0.1409, 0.5203, 0.881], ["O", 0.8332, 0.6639, 0.9585], ["O", 0.6382, 0.8201, 0.6446], ["Hf", 0.1551, 0.506, 0.6674], ["O", 0.5526, 0.0122, 0.8033], ["O", 0.3351, 0.6669, 0.9601], ["O", 0.6802, 0.3847, 0.7307], ["Hf", 0.7597, 0.7795, 0.7882], ["O", 0.0467, 0.3409, 0.6941], ["O", 0.0507, 0.6993, 0.791], ["Y", 0.6645, 0.0012, 0.6718], ["O", 0.6751, 0.6562, 0.9082], ["O", 0.0054, 0.0224, 0.6424], ["Hf", 0.1366, 0.8199, 0.878], ["Hf", 0.9844, 0.6391, 0.9372], ["O", 0.643, 0.1463, 0.8574], ["O", 0.0304, 0.8808, 0.6944], ["Hf", 0.0655, 0.3159, 0.8235], ["Hf", 0.3539, 0.8199, 0.9305], ["O", 0.5061, 0.5014, 0.6472], ["O", 0.1648, 0.3302, 0.9624], ["O", 0.0351, 0.8364, 0.8447], ["O", 0.8481, 0.6517, 0.6473], ["O", 0.7519, 0.4252, 0.8451], ["Y", 0.6038, 0.4443, 0.9297], ["O", 0.2197, 0.0282, 0.7956], ["O", 0.0091, 0.8245, 0.9116], ["O", 0.1664, 0.3336, 0.6444], ["O", 0.4813, 0.4574, 0.7868], ["O", 0.7481, 0.885, 0.751], ["Hf", 0.4547, 0.074, 0.8776], ["Hf", 0.6356, 0.9694, 0.7675], ["O", 0.8572, 0.7203, 0.7564], ["O", 0.8073, 0.1542, 0.9617], ["O", 0.4828, 0.8104, 0.6941], ["O", 0.5091, 0.0095, 0.6423], ["Y", 0.9832, 0.1893, 0.9311], ["Hf", 0.3367, 0.3331, 0.6683], ["O", 0.6407, 0.3195, 0.6461], ["O", 0.3065, 0.6864, 0.8132], ["O", 0.8522, 0.9842, 0.9059]]}, "structure_after_r2scan": {"lattice_angstrom": [[9.567, 5.524, 0.0], [-9.567, 5.524, 0.0], [0.0, 0.0, 46.396]], "sites_fractional": [["Ga", 0.0004, 0.5041, 0.6048], ["Ga", 0.1699, 0.8374, 0.604], ["Ga", 0.0006, 0.001, 0.604], ["Ga", 0.167, 0.3339, 0.6034], ["Ga", 0.3341, 0.6668, 0.6048], ["Ga", 0.3322, 0.169, 0.6019], ["Ga", 0.5037, 0.502, 0.6051], ["Ga", 0.6662, 0.8343, 0.605], ["Ga", 0.5014, 0.001, 0.6028], ["Ga", 0.6669, 0.3343, 0.6064], ["Ga", 0.8379, 0.6682, 0.6073], ["Ga", 0.8351, 0.1673, 0.6055], ["N", 0.1691, 0.6686, 0.5907], ["N", 0.3358, 0.0037, 0.5899], ["N", 0.1663, 0.1688, 0.5896], ["N", 0.3365, 0.5003, 0.5909], ["N", 0.4991, 0.8327, 0.5906], ["N", 0.5029, 0.3371, 0.5906], ["N", 0.6707, 0.6683, 0.5924], ["N", 0.8314, 0.9997, 0.5908], ["N", 0.6705, 0.1704, 0.5912], ["N", 0.8325, 0.5006, 0.5918], ["N", 0.9995, 0.8333, 0.591], ["N", 0.0005, 0.3359, 0.5914], ["Ga", 0.1672, 0.6669, 0.5489], ["Ga", 0.3334, 0.0001, 0.5483], ["Ga", 0.1663, 0.1669, 0.5481], ["Ga", 0.3341, 0.5001, 0.5489], ["Ga", 0.4998, 0.8329, 0.5487], ["Ga", 0.5013, 0.3346, 0.5488], ["Ga", 0.6679, 0.667, 0.5496], ["Ga", 0.8328, 0.0, 0.549], ["Ga", 0.6679, 0.1681, 0.5492], ["Ga", 0.8329, 0.5002, 0.5495], ["Ga", 0.9992, 0.8328, 0.5491], ["Ga", 0.9996, 0.3336, 0.5491], ["N", 0.0, 0.5, 0.535], ["N", 0.1667, 0.8333, 0.535], ["N", 0.0, 0.0, 0.535], ["N", 0.1667, 0.3333, 0.535], ["N", 0.3333, 0.6667, 0.535], ["N", 0.3333, 0.1667, 0.535], ["N", 0.5, 0.5, 0.535], ["N", 0.6667, 0.8333, 0.535], ["N", 0.5, 0.0, 0.535], ["N", 0.6667, 0.3333, 0.535], ["N", 0.8333, 0.6667, 0.535], ["N", 0.8333, 0.1667, 0.535], ["Ga", 0.0, 0.5, 0.4928], ["Ga", 0.1667, 0.8333, 0.4928], ["Ga", 0.0, 0.0, 0.4928], ["Ga", 0.1667, 0.3333, 0.4928], ["Ga", 0.3333, 0.6667, 0.4928], ["Ga", 0.3333, 0.1667, 0.4928], ["Ga", 0.5, 0.5, 0.4928], ["Ga", 0.6667, 0.8333, 0.4928], ["Ga", 0.5, 0.0, 0.4928], ["Ga", 0.6667, 0.3333, 0.4928], ["Ga", 0.8333, 0.6667, 0.4928], ["Ga", 0.8333, 0.1667, 0.4928], ["N", 0.1667, 0.6667, 0.479], ["N", 0.3333, 1.0, 0.479], ["N", 0.1667, 0.1667, 0.479], ["N", 0.3333, 0.5, 0.479], ["N", 0.5, 0.8333, 0.479], ["N", 0.5, 0.3333, 0.479], ["N", 0.6667, 0.6667, 0.479], ["N", 0.8333, 1.0, 0.479], ["N", 0.6667, 0.1667, 0.479], ["N", 0.8333, 0.5, 0.479], ["N", 0.0, 0.8333, 0.479], ["N", 1.0, 0.3333, 0.479], ["Ga", 0.1667, 0.6667, 0.4368], ["Ga", 0.3333, 1.0, 0.4368], ["Ga", 0.1667, 0.1667, 0.4368], ["Ga", 0.3333, 0.5, 0.4368], ["Ga", 0.5, 0.8333, 0.4368], ["Ga", 0.5, 0.3333, 0.4368], ["Ga", 0.6667, 0.6667, 0.4368], ["Ga", 0.8333, 1.0, 0.4368], ["Ga", 0.6667, 0.1667, 0.4368], ["Ga", 0.8333, 0.5, 0.4368], ["Ga", 0.0, 0.8333, 0.4368], ["Ga", 1.0, 0.3333, 0.4368], ["N", 0.0, 0.5, 0.423], ["N", 0.1667, 0.8333, 0.423], ["N", 0.0, 0.0, 0.423], ["N", 0.1667, 0.3333, 0.423], ["N", 0.3333, 0.6667, 0.423], ["N", 0.3333, 0.1667, 0.423], ["N", 0.5, 0.5, 0.423], ["N", 0.6667, 0.8333, 0.423], ["N", 0.5, 0.0, 0.423], ["N", 0.6667, 0.3333, 0.423], ["N", 0.8333, 0.6667, 0.423], ["N", 0.8333, 0.1667, 0.423], ["Ga", 0.0, 0.5, 0.3808], ["Ga", 0.1667, 0.8333, 0.3808], ["Ga", 0.0, 0.0, 0.3808], ["Ga", 0.1667, 0.3333, 0.3808], ["Ga", 0.3333, 0.6667, 0.3808], ["Ga", 0.3333, 0.1667, 0.3808], ["Ga", 0.5, 0.5, 0.3808], ["Ga", 0.6667, 0.8333, 0.3808], ["Ga", 0.5, 0.0, 0.3808], ["Ga", 0.6667, 0.3333, 0.3808], ["Ga", 0.8333, 0.6667, 0.3808], ["Ga", 0.8333, 0.1667, 0.3808], ["N", 0.1667, 0.6667, 0.367], ["N", 0.3333, 1.0, 0.367], ["N", 0.1667, 0.1667, 0.367], ["N", 0.3333, 0.5, 0.367], ["N", 0.5, 0.8333, 0.367], ["N", 0.5, 0.3333, 0.367], ["N", 0.6667, 0.6667, 0.367], ["N", 0.8333, 1.0, 0.367], ["N", 0.6667, 0.1667, 0.367], ["N", 0.8333, 0.5, 0.367], ["N", 0.0, 0.8333, 0.367], ["N", 1.0, 0.3333, 0.367], ["H", 0.3333, 1.0, 0.345], ["H", 0.1667, 0.1667, 0.345], ["H", 0.3333, 0.5, 0.345], ["H", 0.5, 0.8333, 0.345], ["H", 0.6667, 0.6667, 0.345], ["H", 0.6667, 0.1667, 0.345], ["H", 0.8333, 0.5, 0.345], ["H", 0.0, 0.8333, 0.345], ["H", 1.0, 0.3333, 0.345], ["Ga", 0.9996, 0.4982, 0.0008], ["Ga", 0.1684, 0.8322, 0.9992], ["Ga", 0.9989, 0.9993, 0.9994], ["Ga", 0.1654, 0.3313, 0.0018], ["Ga", 0.3332, 0.6675, 0.0008], ["Ga", 0.3337, 0.1657, 0.0004], ["Ga", 0.4974, 0.4993, 0.0005], ["Ga", 0.6681, 0.8325, 0.9984], ["Ga", 0.4964, 0.9952, 0.0012], ["Ga", 0.6644, 0.3303, 0.0001], ["Ga", 0.831, 0.6648, 0.9996], ["Ga", 0.8296, 0.164, 0.0011], ["N", 0.1671, 0.667, 0.0141], ["N", 0.3317, 0.9974, 0.0142], ["N", 0.1651, 0.1637, 0.014], ["N", 0.332, 0.5005, 0.0144], ["N", 0.5022, 0.8314, 0.0138], ["N", 0.4993, 0.3332, 0.0138], ["N", 0.6662, 0.6654, 0.0134], ["N", 0.8338, 0.9988, 0.0137], ["N", 0.6627, 0.1638, 0.0143], ["N", 0.8307, 0.4983, 0.0135], ["N", 0.9999, 0.8321, 0.0126], ["N", 0.9972, 0.3309, 0.0142], ["Ga", 0.167, 0.6672, 0.056], ["Ga", 0.3329, 0.9994, 0.056], ["Ga", 0.1662, 0.1658, 0.056], ["Ga", 0.3334, 0.5004, 0.0562], ["Ga", 0.5009, 0.8331, 0.0558], ["Ga", 0.5, 0.3334, 0.0558], ["Ga", 0.6668, 0.6668, 0.0556], ["Ga", 0.8335, 0.9995, 0.0557], ["Ga", 0.6661, 0.1665, 0.0562], ["Ga", 0.8327, 0.4999, 0.0557], ["Ga", 0.0002, 0.8333, 0.0553], ["Ga", 0.9995, 0.3331, 0.0562], ["N", 0.0, 0.5, 0.0698], ["N", 0.1667, 0.8333, 0.0698], ["N", 0.0, 0.0, 0.0698], ["N", 0.1667, 0.3333, 0.0698], ["N", 0.3333, 0.6667, 0.0698], ["N", 0.3333, 0.1667, 0.0698], ["N", 0.5, 0.5, 0.0698], ["N", 0.6667, 0.8333, 0.0698], ["N", 0.5, 0.0, 0.0698], ["N", 0.6667, 0.3333, 0.0698], ["N", 0.8333, 0.6667, 0.0698], ["N", 0.8333, 0.1667, 0.0698], ["Ga", 0.0, 0.5, 0.112], ["Ga", 0.1667, 0.8333, 0.112], ["Ga", 0.0, 0.0, 0.112], ["Ga", 0.1667, 0.3333, 0.112], ["Ga", 0.3333, 0.6667, 0.112], ["Ga", 0.3333, 0.1667, 0.112], ["Ga", 0.5, 0.5, 0.112], ["Ga", 0.6667, 0.8333, 0.112], ["Ga", 0.5, 0.0, 0.112], ["Ga", 0.6667, 0.3333, 0.112], ["Ga", 0.8333, 0.6667, 0.112], ["Ga", 0.8333, 0.1667, 0.112], ["N", 0.1667, 0.6667, 0.1258], ["N", 0.3333, 1.0, 0.1258], ["N", 0.1667, 0.1667, 0.1258], ["N", 0.3333, 0.5, 0.1258], ["N", 0.5, 0.8333, 0.1258], ["N", 0.5, 0.3333, 0.1258], ["N", 0.6667, 0.6667, 0.1258], ["N", 0.8333, 1.0, 0.1258], ["N", 0.6667, 0.1667, 0.1258], ["N", 0.8333, 0.5, 0.1258], ["N", 0.0, 0.8333, 0.1258], ["N", 1.0, 0.3333, 0.1258], ["Ga", 0.1667, 0.6667, 0.1679], ["Ga", 0.3333, 1.0, 0.1679], ["Ga", 0.1667, 0.1667, 0.1679], ["Ga", 0.3333, 0.5, 0.1679], ["Ga", 0.5, 0.8333, 0.1679], ["Ga", 0.5, 0.3333, 0.1679], ["Ga", 0.6667, 0.6667, 0.1679], ["Ga", 0.8333, 1.0, 0.1679], ["Ga", 0.6667, 0.1667, 0.1679], ["Ga", 0.8333, 0.5, 0.1679], ["Ga", 0.0, 0.8333, 0.1679], ["Ga", 1.0, 0.3333, 0.1679], ["N", 0.0, 0.5, 0.1817], ["N", 0.1667, 0.8333, 0.1817], ["N", 0.0, 0.0, 0.1817], ["N", 0.1667, 0.3333, 0.1817], ["N", 0.3333, 0.6667, 0.1817], ["N", 0.3333, 0.1667, 0.1817], ["N", 0.5, 0.5, 0.1817], ["N", 0.6667, 0.8333, 0.1817], ["N", 0.5, 0.0, 0.1817], ["N", 0.6667, 0.3333, 0.1817], ["N", 0.8333, 0.6667, 0.1817], ["N", 0.8333, 0.1667, 0.1817], ["Ga", 0.0, 0.5, 0.2239], ["Ga", 0.1667, 0.8333, 0.2239], ["Ga", 0.0, 0.0, 0.2239], ["Ga", 0.1667, 0.3333, 0.2239], ["Ga", 0.3333, 0.6667, 0.2239], ["Ga", 0.3333, 0.1667, 0.2239], ["Ga", 0.5, 0.5, 0.2239], ["Ga", 0.6667, 0.8333, 0.2239], ["Ga", 0.5, 0.0, 0.2239], ["Ga", 0.6667, 0.3333, 0.2239], ["Ga", 0.8333, 0.6667, 0.2239], ["Ga", 0.8333, 0.1667, 0.2239], ["N", 0.1667, 0.6667, 0.2377], ["N", 0.3333, 1.0, 0.2377], ["N", 0.1667, 0.1667, 0.2377], ["N", 0.3333, 0.5, 0.2377], ["N", 0.5, 0.8333, 0.2377], ["N", 0.5, 0.3333, 0.2377], ["N", 0.6667, 0.6667, 0.2377], ["N", 0.8333, 1.0, 0.2377], ["N", 0.6667, 0.1667, 0.2377], ["N", 0.8333, 0.5, 0.2377], ["N", 0.0, 0.8333, 0.2377], ["N", 1.0, 0.3333, 0.2377], ["H", 0.3333, 1.0, 0.2597], ["H", 0.1667, 0.1667, 0.2597], ["H", 0.3333, 0.5, 0.2597], ["H", 0.5, 0.8333, 0.2597], ["H", 0.6667, 0.6667, 0.2597], ["H", 0.6667, 0.1667, 0.2597], ["H", 0.8333, 0.5, 0.2597], ["H", 0.0, 0.8333, 0.2597], ["H", 1.0, 0.3333, 0.2597], ["Hf", 0.3221, 0.8127, 0.7188], ["O", 0.3486, 0.0152, 0.6979], ["O", 0.5827, 0.2588, 0.9042], ["O", 0.8681, 0.1721, 0.8205], ["Y", 0.7198, 0.2539, 0.8085], ["O", 0.285, 0.6536, 0.7458], ["O", 0.8018, 0.2044, 0.9073], ["O", 0.1723, 0.8304, 0.9584], ["O", 0.4808, 0.4957, 0.9608], ["O", 0.2133, 0.2517, 0.8147], ["O", 0.5262, 0.9856, 0.9076], ["Hf", 0.5061, 0.6748, 0.6721], ["O", 0.7619, 0.6639, 0.8209], ["O", 0.294, 0.9709, 0.9088], ["Hf", 0.3167, 0.4959, 0.9388], ["O", 0.052, 0.6343, 0.8613], ["Hf", 0.8545, 0.538, 0.748], ["O", 0.1658, 0.6763, 0.6913], ["Hf", 0.9962, 0.1504, 0.6695], ["O", 0.4906, 0.9812, 0.961], ["O", 0.172, 0.848, 0.6426], ["O", 0.1606, 0.6941, 0.9098], ["O", 0.037, 0.9893, 0.7425], ["Hf", 0.5744, 0.1841, 0.7323], ["O", 0.9474, 0.9409, 0.8021], ["Hf", 0.6495, 0.1482, 0.9385], ["O", 0.331, 0.499, 0.6921], ["O", 0.2414, 0.2591, 0.7463], ["O", 0.4783, 0.4392, 0.8539], ["O", 0.8383, 0.5039, 0.9105], ["Hf", 0.5945, 0.4567, 0.8189], ["O", 0.718, 0.186, 0.7613], ["Hf", 0.2742, 0.2941, 0.8742], ["O", 0.5006, 0.9608, 0.7408], ["Y", 0.7977, 0.0653, 0.8666], ["Hf", 0.2204, 0.0768, 0.7197], ["O", 0.3233, 0.1482, 0.9615], ["O", 0.0074, 0.5015, 0.7492], ["O", 0.0038, 0.4738, 0.8152], ["Hf", 0.0335, 0.7403, 0.671], ["O", 0.628, 0.1604, 0.6931], ["O", 0.4701, 0.3065, 0.6913], ["O", 0.9648, 0.3619, 0.8672], ["Hf", 0.3483, 0.2591, 0.7814], ["O", 0.1479, 0.4077, 0.7833], ["O", 0.2941, 0.1232, 0.8616], ["Hf", 0.4727, 0.8564, 0.8276], ["O", 0.3406, 0.1903, 0.6417], ["O", 0.1778, 0.1876, 0.6912], ["O", 0.3319, 0.6371, 0.6443], ["Hf", 0.113, 0.0479, 0.8303], ["O", 0.6924, 0.8341, 0.9596], ["Hf", 0.7855, 0.351, 0.8816], ["O", 0.0027, 0.5159, 0.962], ["O", 0.2383, 0.4532, 0.8559], ["Hf", 0.1783, 0.0263, 0.9357], ["O", 0.0007, 0.9985, 0.958], ["Y", 0.5242, 0.6371, 0.8776], ["Y", 0.6917, 0.4977, 0.6805], ["Hf", 0.0803, 0.8848, 0.7718], ["O", 0.1743, 0.1697, 0.9104], ["O", 0.4031, 0.4311, 0.9066], ["O", 0.1345, 0.4082, 0.9131], ["O", 0.3444, 0.8937, 0.8577], ["Hf", 0.4747, 0.1479, 0.6649], ["O", 0.398, 0.1597, 0.7487], ["Hf", 0.158, 0.5936, 0.7823], ["O", 0.1991, 0.8728, 0.7421], ["O", 0.8826, 0.6372, 0.7071], ["O", 0.6509, 0.311, 0.9601], ["O", 0.0562, 0.1635, 0.8572], ["Hf", 0.8185, 0.8309, 0.931], ["O", 0.7794, 0.4754, 0.7903], ["Hf", 0.8571, 0.8406, 0.716], ["O", 0.8468, 0.0003, 0.695], ["Y", 0.1775, 0.4075, 0.7336], ["O", 0.3709, 0.6642, 0.9051], ["O", 0.6033, 0.8488, 0.8575], ["O", 0.8438, 0.1584, 0.6455], ["O", 0.6687, 0.6868, 0.6963], ["O", 0.5143, 0.2588, 0.8077], ["O", 0.6063, 0.8233, 0.7986], ["Hf", 0.9274, 0.6093, 0.8255], ["O", 0.0146, 0.524, 0.6445], ["Hf", 0.1462, 0.529, 0.8811], ["O", 0.8353, 0.6675, 0.9584], ["O", 0.6357, 0.8237, 0.6444], ["Hf", 0.1532, 0.5106, 0.668], ["O", 0.5559, 0.0223, 0.8031], ["O", 0.3376, 0.6722, 0.9602], ["O", 0.6888, 0.3927, 0.7285], ["Hf", 0.7645, 0.7925, 0.789], ["O", 0.0456, 0.344, 0.6943], ["O", 0.0532, 0.7079, 0.7915], ["Y", 0.6651, 0.0043, 0.6724], ["O", 0.681, 0.6638, 0.9079], ["O", 0.0099, 0.0285, 0.6421], ["Hf", 0.1423, 0.8294, 0.8778], ["Hf", 0.9891, 0.6464, 0.9373], ["O", 0.6477, 0.1569, 0.8575], ["O", 0.0417, 0.899, 0.6938], ["Hf", 0.0672, 0.3253, 0.8236], ["Hf", 0.3593, 0.8269, 0.9304], ["O", 0.5056, 0.507, 0.647], ["O", 0.1685, 0.3371, 0.9624], ["O", 0.0392, 0.847, 0.8452], ["O", 0.8517, 0.6579, 0.6475], ["O", 0.7567, 0.4351, 0.8453], ["Y", 0.6103, 0.4534, 0.9298], ["O", 0.2228, 0.0385, 0.7962], ["O", 0.0126, 0.8319, 0.912], ["O", 0.1665, 0.3376, 0.6444], ["O", 0.4842, 0.465, 0.787], ["O", 0.751, 0.8909, 0.7509], ["Hf", 0.4586, 0.0838, 0.8778], ["Hf", 0.6413, 0.9792, 0.7675], ["O", 0.8601, 0.7301, 0.7583], ["O", 0.8109, 0.1581, 0.9615], ["O", 0.478, 0.8156, 0.6933], ["O", 0.5111, 0.017, 0.6423], ["Y", 0.9877, 0.1956, 0.9309], ["Hf", 0.3363, 0.3383, 0.6682], ["O", 0.6423, 0.3278, 0.646], ["O", 0.3094, 0.6981, 0.8119], ["O", 0.8548, 0.99, 0.9059]]}, "definitions": "The barrier for holes is the channel's valence edge less the insulator's, and that for electrons is the insulator's conduction edge less the channel's. By our own rule, the glass's valence edge passes over one filled level for every 20 anions, which in oxides usually puts it 0.2 to 0.7 eV under the highest, and with nitrogen can put it further. Its conduction edge passes over up to as many empty levels that are spread over fewer than ten atoms.", "run_times": ["r²SCAN and HSE06 on the channel's crystal (4 atoms): 11 s on 16 vCPUs (Intel Xeon).", "melt, quench and vibrations of the glass with PET-MAD, 6 runs (87 atoms): 1,227 to 1,283 s each on 4 vCPUs (AMD EPYC).", "r²SCAN relaxation of the glass in the DFT code, 6 runs (87 atoms): 89 to 566 s each on 16 vCPUs (AMD EPYC, Intel Xeon).", "levels of the glass in the DFT code, once with HSE06 and twice with dielectric-dependent PBE0, 6 runs (87 atoms): 328 to 394 s each on 16 vCPUs (AMD EPYC).", "melt and quench of the insulator on the channel with PET-MAD, 10 runs (293 atoms): 897 to 1,518 s each on 16 vCPUs (AMD EPYC, Intel Xeon).", "r²SCAN relaxation of the stack in the DFT code, 10 runs (383 atoms): 543 to 1,703 s each on 16 vCPUs (Intel Xeon)."]}